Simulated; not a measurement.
{"title": "HF turning OH into H₂O, on bare amorphous Al₂O₃ (after 1 HF)", "sort": "an anion's removal by an acid", "process": "chemical etching, by neutral molecules or atoms in a vacuum, with no ions, light or solvent", "equation": "*Al + *OH + HF(g) → *Al–F + H₂O(g)", "notation": "A star marks an atom that is bound to the rest of the solid, a dot a dangling bond, and (g) one molecule or atom in the gas. A cation is written with every halogen that touches it, shared ones included, and without its other anions, so that isn't its valence.", "surface": "bare amorphous Al₂O₃. The surface had already been through *Al + *O + HF(g) → *Al–F + *O–H. Each earlier step gave the lowest such product that a search found, whatever its barrier.", "molecules": ["HF, hydrogen fluoride"], "series": [{"series": "A molecule parts over two of the surface's atoms (the etchant: HF; the proton's relay: none; the earlier steps: 1 × HF on one anion; the atoms to which its halves are drawn: a cation and OH)", "what_changes": "the surface and its site", "here": "bare amorphous Al₂O₃; Al and OH"}, {"series": "A molecule parts over two of the surface's atoms (the etchant: HX; the proton's relay: none; the surface: bare amorphous Al₂O₃; the earlier steps: 1 × HX on one O; the atoms to which its halves are drawn: Al and OH)", "what_changes": "the halogen X", "here": "F"}], "method": {"slab": "The slab was cut from a glass that the learned potential PET-MAD-S 1.6 quenched from the melt, and that r²SCAN+rVV10 relaxed to zero stress. Its lower part is held, and carries three split water molecules. That potential placed the water, and annealed the slab, and r²SCAN+rVV10 then chose among several forms. For this record DFT relaxed all but the 52 held atoms of the slab's 101 (Al₃₆H₇O₅₇F), in a periodic cell of 10.36 by 10.70 Å at 90° (1.11 nm²) that is 27.5 Å high. The cell's sides and the held atoms' places were set beforehand, with our DFT code, another plane-wave PAW code.", "dft": "Plane-wave PAW DFT in VASP 6.6.1, with a cutoff of 500 eV, the Γ point alone, Gaussian smearing of 0.01 eV and a dipole correction. Each gas is one molecule in a box, at the same cutoff. The PAW datasets are VASP's Al, F_GW_new, H_GW and O_GW_new, whose projectors are applied in real space on slabs. Structures were converged on r²SCAN+rVV10's own forces, to 0.03 eV/Å unless a doubt says otherwise, by our optimiser, in which a learned potential only chooses the next point. Each energy is then a single point from a fresh start, with its total moment held at a whole number. Where a closed shell on a slab had orbitals that polarise easily, or a narrow gap, a start with opposed moments was tried too, and a triplet if that won, if the gap was narrow or, in r²SCAN+rVV10, if one atom had filled and empty levels close together. A molecule with a small gap was tried at other total moments. Other methods began from r²SCAN+rVV10's moments, and on a slab kept an open shell's total. The lowest state is given, and that search can miss a lower one. The values in HSE06-D3(BJ), rev-vdW-DF2 and RPBE are such single points on r²SCAN+rVV10's structures, and not those methods' own minima or saddles. RPBE has no dispersion term, so can put a state that dispersion binds, as it does a large adsorbed molecule, far too high. Short launches in RPBE start each run, seed its spins, and print the charges of r²SCAN+rVV10's orbitals, which they then hold still. Their energies and forces, of which VASP can warn, aren't used. HSE06's exact exchange is on VASP's coarser grid (PRECFOCK = Fast), which by an estimate puts about 1% of such cases off by 0.02 to 0.05 eV, or over 10% of a small value.", "search": "Paths were searched with the potential PET-MAD (PET-MAD-S 1.6, learned from r²SCAN without spin), with D3(BJ) added. From 2 choices of reacting atoms it relaxed 111 poses with the bonds half made, tried to climb from 17 of them to saddles, and drove the bonds from 10 other starts, and found 5 paths, repeats included. 3 of the lowest paths were then tried in DFT. The record gives one that runs downhill from the gas if there is one, and otherwise the lowest, preferring those without side reactions. Each saddle has a negative curvature in DFT, and was followed down on both sides. A lower path, or another reaction altogether, may exist. Any barrier between the gas and the path's start wasn't searched for in DFT. Beside those counts, a second search from 31 new starts, with another learned potential, offered DFT two further paths. The path that is given came from it. The lowest product was also sought by a second search, from new starts. DFT also relaxed an adsorbed form that an earlier search had met on this surface, for this step or another. That gave the adsorbed complex.", "zero_point_terms": "They are harmonic, from the vibrations of 13 atoms at and around the reacting bonds, with all the others held. DFT's are from central differences of 0.03 Å, which soften the turning of an X–H, so that a free H₂'s or HF's reads up to about 200i cm⁻¹. "}, "known_errors": ["This sort of step hasn't been checked against measurements. Where 17 saddles from the same search were set against experiments, mostly for small molecules on silicon and metals, r²SCAN+rVV10's energy from the gas was off by 0.38 eV on average (70% of their mean size), and too low in 16. These checks, and any counts of repeated searches, are from calculations in our DFT code, another code. The quickest 26 of 28 steps that were searched afresh in both codes had the same sort of outcome, though in one a search found only a part of the path. Their r²SCAN+rVV10 barriers and other energies differed by a mean 0.018 eV (under 2%), and by at most 0.05 eV but for two reaction energies (0.13 and 0.28 eV), whose searches probably found different products. The other 2 weren't compared.", "In a random 44 steps with a whole barrier, a harder search from another seed moved that by a mean 0.04 eV (3%), and lowered no highest saddle by over 0.05 eV, but in two it found only a barrier 0.3 or 0.5 eV (5 or 48%) higher. Of eight with a partial or stray path, it lowered one by 1.05 eV (75% of those barriers' mean). Of 11 with no barrier, it gave a saddle in one. ", "Energies are electronic ones, extrapolated to no smearing, with no zero-point, thermal or entropy terms and no spin–orbit coupling. They hold for this slab and coverage, and the slab's size wasn't varied for this case.", "A surface that earlier steps prepared may not be in its lowest form. "], "doubts": ["This is one patch of 1.1 nm² of one glass, whose sites differ from each other and from other patches'.", "Some of these results are doubtful; see the notes after them."], "reacting_bonds": {"mechanism_searched": "The molecule's F goes to Al. Its H goes to OH, which leaves as H₂O.", "site_and_mechanism": "over two bonded atoms", "bonds_to_form": ["Al89–F102", "O71–H103"], "bonds_to_break": ["F102–H103"], "bonds_free_to_break_or_stay": ["O71–Al88", "O71–Al89"]}, "outcome": "Two saddles were found on the path. The step's largest rise is from intermediate 1 to the products apart. Once what leaves is taken away, F102 moves by 1.8 Å and bonds to Al88. No path with both motions was calculated, and one may rise higher.", "values": [{"quantity": "barrier, with further reactions", "definition": "The energy of saddle 2 less that of intermediate 1. It's the path's largest rise from a minimum to a later saddle. Each method takes its own largest such value, among the sound states that it calculated, so in rev-vdW-DF2 it's from the adsorbed complex to saddle 1. It isn't that of the equation as written, since other bonds have changed too (in intermediate 1, O90–H103 formed).", "eV": {"r²SCAN+rVV10": 0.62, "HSE06-D3(BJ)": 0.62, "rev-vdW-DF2": 0.63, "RPBE": 0.63}, "agreement": "The slab's 3 methods with dispersion span 0.01 eV, or 2% of r²SCAN+rVV10's value.", "zero_point_term_to_add_eV": {"r²SCAN+rVV10": -0.05}}, {"quantity": "saddle's energy from the gas", "definition": "The energy of saddle 1 less that of the reactants apart. It's negative where the saddle lies below the gas's level. Each method takes its own largest such value, among the sound states that it calculated, so in RPBE it's from the reactants apart to saddle 2.", "eV": {"r²SCAN+rVV10": -0.42, "HSE06-D3(BJ)": -0.31, "rev-vdW-DF2": -0.3, "RPBE": 0.04}, "agreement": "The slab's 3 methods with dispersion agree on the sign, and span 0.12 eV, or 29% of r²SCAN+rVV10's value. RPBE, without dispersion, has the opposite sign to r²SCAN+rVV10.", "zero_point_term_to_add_eV": {"r²SCAN+rVV10": 0.08}}, {"quantity": "reverse barrier, with further reactions", "definition": "The energy of saddle 1 less that of intermediate 1. It's the largest such rise on the way back from the path's end. It isn't that of the equation as written, since other bonds have changed too (in intermediate 1, O90–H103 formed).", "eV": {"r²SCAN+rVV10": 0.64, "HSE06-D3(BJ)": 0.62, "rev-vdW-DF2": 0.6, "RPBE": 0.56}, "agreement": "The slab's 3 methods with dispersion span 0.04 eV, or 6% of r²SCAN+rVV10's value.", "zero_point_term_to_add_eV": {"r²SCAN+rVV10": -0.02}}, {"quantity": "largest rise, with further reactions", "definition": "Each method's own largest rise from one state to a later one, between the reactants and the products, among the states that it calculated. In r²SCAN+rVV10 it's from intermediate 1 to the products apart. It isn't that of the equation as written, since other bonds have changed too (in intermediate 1, O90–H103 formed).", "eV": {"r²SCAN+rVV10": 0.79, "HSE06-D3(BJ)": 0.72, "rev-vdW-DF2": 0.7, "RPBE": 0.63}, "agreement": "The slab's 3 methods with dispersion span 0.09 eV, or 11% of r²SCAN+rVV10's value.", "zero_point_term_to_add_eV": {"r²SCAN+rVV10": -0.09}}, {"quantity": "adsorption energy", "definition": "The energy of the adsorbed complex less that of the reactants apart. It's negative where the gas binds, before it reacts. Only places near the reacting sites were searched.", "eV": {"r²SCAN+rVV10": -1.01, "HSE06-D3(BJ)": -0.85, "rev-vdW-DF2": -0.94, "RPBE": -0.49}, "agreement": "The slab's 3 methods with dispersion agree on the sign, and span 0.16 eV, or 16% of r²SCAN+rVV10's value. RPBE, without dispersion, has the same sign as r²SCAN+rVV10.", "zero_point_term_to_add_eV": {"r²SCAN+rVV10": 0.07}}, {"quantity": "reaction energy", "definition": "The energy of the products apart less that of the reactants apart. It's negative where the step releases energy. The surface after was relaxed from this path's end, and may not be in its lowest form.", "eV": {"r²SCAN+rVV10": -0.27, "HSE06-D3(BJ)": -0.22, "rev-vdW-DF2": -0.24, "RPBE": -0.33}, "agreement": "The slab's 3 methods with dispersion agree on the sign, and span 0.05 eV, or 19% of r²SCAN+rVV10's value. RPBE, without dispersion, has the same sign as r²SCAN+rVV10.", "zero_point_term_to_add_eV": {"r²SCAN+rVV10": 0.01}}, {"quantity": "reaction energy before anything leaves", "definition": "The energy of the path's end less that of the reactants apart.", "eV": {"r²SCAN+rVV10": -0.55, "HSE06-D3(BJ)": -0.47, "rev-vdW-DF2": -0.41, "RPBE": -0.15}, "agreement": "The slab's 3 methods with dispersion agree on the sign, and span 0.14 eV, or 25% of r²SCAN+rVV10's value. RPBE, without dispersion, has the same sign as r²SCAN+rVV10.", "zero_point_term_to_add_eV": {"r²SCAN+rVV10": 0.1}}, {"quantity": "desorption energy of what leaves", "definition": "The energy of the products apart less that of the path's end. It includes the surface's relaxation afterwards, and no barrier to it was searched for.", "eV": {"r²SCAN+rVV10": 0.28, "HSE06-D3(BJ)": 0.26, "rev-vdW-DF2": 0.17, "RPBE": -0.18}, "agreement": "The slab's 3 methods with dispersion agree on the sign, and span 0.11 eV, or 39% of r²SCAN+rVV10's value. RPBE, without dispersion, has the opposite sign to r²SCAN+rVV10.", "zero_point_term_to_add_eV": {"r²SCAN+rVV10": -0.09}}], "rate_constants": {"about": "log₁₀ of rates in s⁻¹ over one saddle at one site, by harmonic transition-state theory. Each takes its method's energies, and r²SCAN+rVV10's quantum vibrations of the atoms that the zero-point terms cover, with those under 50 cm⁻¹ raised to that. The spread is that of the methods with dispersion. It isn't the whole error, since tunnelling, other paths, anharmonic motion and the other atoms' entropy are left out. None is given where a barrier is too low for the theory, or from a molecule that the method binds by under 3kT. They haven't been checked against measurements, and aren't rates of growth or etching.", "tables": [{"of": "From the gas over saddle 1. It's for a free site and an ideal gas at 1 Torr, and holds while adsorbed molecules mostly desorb again. None is given where they would mostly fill the site. The products lie above this saddle, so the whole step can be far slower. In RPBE another of the path's rises is larger, so there the step can be slower than this.", "rates": [{"celsius": 600, "log10_per_second": {"r²SCAN+rVV10": 4.8, "HSE06-D3(BJ)": 4.2, "rev-vdW-DF2": 4.2, "RPBE": 2.6}, "spread_in_decades": 0.6}]}]}, "notes": ["Where two minima follow each other on the path, the saddle between them wasn't located. They can differ in conformation or in bonding.", "A separate search over sites and conformers found no product of this equation alone that lies more than 0.05 eV below this path's."], "states": {"about": "All of these are r²SCAN+rVV10's, unless a key names another method. An atom's number is its place in the cell, and a bonded neighbour is any atom within about 1.3 times the sum of the covalent radii, which at a saddle can be a mere contact. Energies count from the surface before the step, with any arriving gas far away. An imaginary wavenumber is from DFT's curvature along a direction that the optimiser's model gave, so its size is roughly a lower limit. Stiff vibrations are the harmonic ones above 1300 cm⁻¹, of the atoms around the reacting bonds alone. A slab's gap and edges are those of the whole thin slab at its k-points, surface states and underside included, so they aren't the material's own. Where a molecule has no bound empty level, its LUMO is a state of its box. The dipole is the whole cell's, and is positive where its positive end is on top. Bader's charges are from VASP's smooth valence density, in basins that critic2 found, and in tests lay up to 0.23 e from those of our DFT code (about 6% of Si's, and 10% of H's). Bader's charges are left out where their basins were doubtful, and on a slab with covalent bonds between like atoms, where their signs can mislead. Hirshfeld's are on another scale, and are usually several times smaller. ", "in_order": [{"state": "the surface before the step", "is": "a minimum", "lengths_Å": {"O71–Al88": 1.83, "O71–Al89": 1.89}, "stiff_vibrations_per_cm": [3814], "bonded_neighbours_Å": {"O71": "H101 0.96, Al88 1.83, Al89 1.89", "Al88": "F100 1.66, O82 1.71, O61 1.79, O71 1.83", "Al89": "O90 1.78, O56 1.79, O78 1.86, O81 1.89, O71 1.89"}, "bader_charges_e": {"O71": -1.51, "Al88": 2.49, "Al89": 2.51}, "hirshfeld_charges_e": {"O71": -0.25, "Al88": 0.56, "Al89": 0.53}, "gap_eV": {"r²SCAN+rVV10": 4.4, "HSE06-D3(BJ)": 5.47}, "band_edges_from_the_vacuum_eV": {"r²SCAN+rVV10": {"highest_filled": -7.47, "lowest_empty": -3.07}, "HSE06-D3(BJ)": {"highest_filled": -8.33, "lowest_empty": -2.86}}, "dipole_e_Å": -0.74}, {"state": "the arriving gas", "is": "a molecule of HF", "lengths_Å": {"F102–H103": 0.92}, "stiff_vibrations_per_cm": [4055], "bonded_neighbours_Å": {"F102": "H103 0.92", "H103": "F102 0.92"}, "bader_charges_e": {"F102": -0.77, "H103": 0.77}, "hirshfeld_charges_e": {"F102": -0.22, "H103": 0.22}, "homo_lumo_gap_eV": {"r²SCAN+rVV10": 9.72, "HSE06-D3(BJ)": 10.73}}, {"state": "the adsorbed complex", "is": "a minimum off the path, the lowest that was found with the gas whole, which may lie at another site", "energy_eV": -1.01, "lengths_Å": {"F102–H103": 1.02, "F102–Al63": 2.04, "H103–O85": 1.52}, "stiff_vibrations_per_cm": [2306, 3815], "bonded_neighbours_Å": {"Al63": "O79 1.78, O66 1.80, O52 1.80, O48 1.89, F102 2.04", "O85": "Al83 1.75, Al73 1.79", "F102": "H103 1.02, Al63 2.04", "H103": "F102 1.02"}, "bader_charges_e": {"Al63": 2.51, "O85": -1.61, "F102": -0.83, "H103": 0.75, "sum over the atoms from the gas": -0.07}, "hirshfeld_charges_e": {"Al63": 0.52, "O85": -0.34, "F102": -0.1, "H103": 0.15}, "gap_eV": {"r²SCAN+rVV10": 4.42, "HSE06-D3(BJ)": 5.49}, "dipole_e_Å": -0.76, "other_bonds_since_the_reactants": "Al63–F102 formed"}, {"state": "the path's start", "is": "a minimum", "energy_eV": -0.65, "lengths_Å": {"Al89–F102": 4.1, "O71–H103": 2.64, "F102–H103": 0.96, "O71–Al88": 1.81, "O71–Al89": 1.88}}, {"state": "saddle 1", "is": "a saddle", "energy_eV": -0.42, "lengths_Å": {"Al89–F102": 2.39, "O71–H103": 2.39, "F102–H103": 0.94, "O71–Al88": 1.8, "O71–Al89": 1.91}, "angles_deg": {"H103–F102–Al89": 96, "O71–Al89–F102": 73, "F102–H103–O71": 91, "Al88–O71–H103": 88, "Al89–O71–H103": 76}, "stiff_vibrations_per_cm": [3689, 3801], "bonded_neighbours_Å": {"O71": "H101 0.96, Al88 1.80, Al89 1.91", "Al88": "F100 1.68, O82 1.69, O61 1.78, O71 1.80", "Al89": "O90 1.79, O56 1.82, O78 1.86, O81 1.90, O71 1.91, F102 2.39", "F102": "H103 0.94, Al89 2.39", "H103": "F102 0.94"}, "bader_charges_e": {"O71": -1.48, "Al88": 2.49, "Al89": 2.52, "F102": -0.81, "H103": 0.8}, "hirshfeld_charges_e": {"O71": -0.26, "Al88": 0.56, "Al89": 0.49, "F102": -0.12, "H103": 0.2}, "gap_eV": {"r²SCAN+rVV10": 4.38, "HSE06-D3(BJ)": 5.45}, "dipole_e_Å": -0.67}, {"state": "intermediate 1", "is": "a minimum", "energy_eV": -1.06, "lengths_Å": {"Al89–F102": 1.75, "O71–H103": 3.12, "F102–H103": 2.01, "O71–Al88": 1.78, "O71–Al89": 1.9}, "stiff_vibrations_per_cm": [3684, 3704], "bonded_neighbours_Å": {"O71": "H101 0.97, Al88 1.78, Al89 1.90", "Al88": "F100 1.66, O82 1.70, O71 1.78, O61 1.79", "Al89": "F102 1.75, O78 1.88, O71 1.90, O81 1.93, O56 1.96, O90 1.99", "F102": "Al89 1.75", "H103": "O90 0.97"}, "bader_charges_e": {"O71": -1.5, "Al88": 2.49, "Al89": 2.53, "F102": -0.86, "H103": 0.71}, "hirshfeld_charges_e": {"O71": -0.27, "Al88": 0.55, "Al89": 0.47, "F102": -0.31, "H103": 0.19}, "gap_eV": {"r²SCAN+rVV10": 4.3, "HSE06-D3(BJ)": 5.4}, "dipole_e_Å": -0.95, "other_bonds_since_the_reactants": "Al63–O77 and O90–H103 formed, and Al54–O90 parted"}, {"state": "intermediate 2", "is": "a minimum", "energy_eV": -0.49, "lengths_Å": {"Al89–F102": 2.09, "O71–H103": 1.81, "F102–H103": 0.95, "O71–Al88": 1.82, "O71–Al89": 1.99}}, {"state": "saddle 2", "is": "a saddle", "energy_eV": -0.44, "lengths_Å": {"Al89–F102": 1.9, "O71–H103": 1.3, "F102–H103": 1.07, "O71–Al88": 1.81, "O71–Al89": 2.31}, "angles_deg": {"H103–F102–Al89": 85, "O71–Al89–F102": 64, "F102–H103–O71": 146, "Al88–O71–H103": 128, "Al89–O71–H103": 64}, "stiff_vibrations_per_cm": [1304, 1918, 3744], "bonded_neighbours_Å": {"O71": "H101 0.97, Al88 1.81, Al89 2.31", "Al88": "F100 1.65, O82 1.70, O61 1.79, O71 1.81", "Al89": "O90 1.78, O81 1.85, O56 1.85, O78 1.86, O71 2.31, F102 1.90", "F102": "H103 1.07, Al89 1.90", "H103": "F102 1.07"}, "bader_charges_e": {"O71": -1.44, "Al88": 2.49, "Al89": 2.52, "F102": -0.81, "H103": 0.72}, "hirshfeld_charges_e": {"O71": -0.2, "Al88": 0.55, "Al89": 0.48, "F102": -0.13, "H103": 0.15}, "gap_eV": {"r²SCAN+rVV10": 4.4, "HSE06-D3(BJ)": 5.47}, "dipole_e_Å": -0.91}, {"state": "the path's end", "is": "a minimum", "energy_eV": -0.55, "lengths_Å": {"Al89–F102": 1.76, "O71–H103": 1.04, "F102–H103": 1.35, "O71–Al88": 1.81, "O71–Al89": 3.04}, "stiff_vibrations_per_cm": [1565, 2445, 3801], "bonded_neighbours_Å": {"O71": "H101 0.96, H103 1.04, Al88 1.81", "Al88": "F100 1.65, O82 1.69, O61 1.80, O71 1.81", "Al89": "F102 1.76, O90 1.78, O81 1.81, O56 1.87, O78 1.88", "F102": "Al89 1.76", "H103": "O71 1.04"}, "bader_charges_e": {"O71": -1.43, "Al88": 2.49, "Al89": 2.51, "F102": -0.83, "H103": 0.72}, "hirshfeld_charges_e": {"O71": -0.17, "Al88": 0.56, "Al89": 0.5, "F102": -0.21, "H103": 0.14}, "gap_eV": {"r²SCAN+rVV10": 4.41, "HSE06-D3(BJ)": 5.49}, "dipole_e_Å": -0.91}, {"state": "the surface after the step", "is": "a minimum", "lengths_Å": {"Al89–F102": 1.89}, "bonded_neighbours_Å": {"Al88": "F100 1.65, F102 1.78, O82 1.70, O61 1.79", "Al89": "O90 1.77, O56 1.78, O78 1.84, O81 1.88, F102 1.89", "F102": "Al88 1.78, Al89 1.89"}, "bader_charges_e": {"Al88": 2.5, "Al89": 2.52, "F102": -0.88}, "hirshfeld_charges_e": {"Al88": 0.58, "Al89": 0.55, "F102": -0.15}, "gap_eV": {"r²SCAN+rVV10": 4.42, "HSE06-D3(BJ)": 5.5}, "band_edges_from_the_vacuum_eV": {"r²SCAN+rVV10": {"highest_filled": -7.7, "lowest_empty": -3.28}, "HSE06-D3(BJ)": {"highest_filled": -8.57, "lowest_empty": -3.08}}, "dipole_e_Å": -0.88, "other_bonds_since_the_reactants": "Al88–F102 formed"}, {"state": "the leaving gas", "is": "a molecule of H₂O", "lengths_Å": {"O71–H103": 0.96}, "stiff_vibrations_per_cm": [1635, 3783, 3887], "bonded_neighbours_Å": {"O71": "H103 0.96, H101 0.96", "H103": "O71 0.96"}, "bader_charges_e": {"O71": -1.24, "H103": 0.62}, "hirshfeld_charges_e": {"O71": -0.31, "H103": 0.15}, "homo_lumo_gap_eV": {"r²SCAN+rVV10": 7.19, "HSE06-D3(BJ)": 7.95}}]}, "structures": {"about": "Positions in Å of the reacting groups and the atoms that hold them, with the vacuum along +z. The minima and saddles are r²SCAN+rVV10's. The slab is periodic in its plane, so two bonded atoms may be printed a cell apart.", "the path's start": "O56 8.54 5.85 13.51; O61 11.07 5.55 14.86; O71 8.77 6.80 16.07; O78 6.45 7.07 14.86; O81 6.07 4.65 14.90; O82 11.44 8.16 15.34; Al88 10.57 6.84 15.98; Al89 7.66 5.67 15.05; O90 8.68 4.25 15.42; F100 10.96 6.49 17.60; H101 8.49 7.01 16.98; F102 8.84 7.05 18.73; H103 9.73 6.79 18.53", "saddle 1": "O56 8.51 5.81 13.49; O61 11.09 5.59 14.82; O71 8.85 7.00 15.82; O78 6.46 7.08 14.88; O81 6.09 4.65 14.90; O82 11.61 8.10 15.66; Al88 10.62 6.78 16.06; Al89 7.68 5.69 15.10; O90 8.75 4.29 15.43; F100 10.55 6.11 17.60; H101 8.43 7.61 16.44; F102 7.56 5.51 17.48; H103 8.49 5.48 17.62", "saddle 2": "O56 8.52 5.86 13.55; O61 11.12 5.59 14.84; O71 9.03 7.08 16.16; O78 6.50 7.07 14.85; O81 6.05 4.62 14.86; O82 11.58 8.17 15.53; Al88 10.82 6.78 16.14; Al89 7.60 5.59 15.13; O90 8.75 4.28 15.42; F100 11.22 6.12 17.60; H101 8.83 7.99 15.90; F102 7.32 5.85 17.00; H103 8.13 6.54 16.93", "the path's end": "O56 8.52 5.90 13.59; O61 11.11 5.64 14.87; O71 9.36 7.43 16.67; O78 6.48 7.05 14.82; O81 6.01 4.59 14.85; O82 11.68 8.20 15.60; Al88 11.00 6.80 16.25; Al89 7.54 5.53 15.14; O90 8.75 4.25 15.39; F100 11.57 6.01 17.58; H101 9.17 8.33 16.38; F102 7.51 5.97 16.84; H103 8.50 6.88 16.92"}, "notes_on_the_results": {"doubts": ["Intermediate 2 lies 0.57 eV above intermediate 1. No path up to it was converged, so a higher saddle may lie there.", "By intermediate 1, O90–H103 formed too. The equation doesn't show that, and the energies include it."]}, "run_times": ["search for the lowest product with the learned potential PET-MAD and D3(BJ), 2 runs (101 to 103 atoms): 278 to 803 s each on 16 vCPUs (AMD EPYC).", "r²SCAN+rVV10 relaxation in VASP, with the learned potential PET-MAD choosing the steps, 11 runs (99 to 103 atoms): 112 to 603 s each on 32 vCPUs (AMD EPYC, Intel Xeon).", "r²SCAN+rVV10 single point in VASP, after a rough start in RPBE, 17 runs (99 to 103 atoms): 176 to 446 s each on 32 vCPUs (AMD EPYC, Intel Xeon).", "r²SCAN+rVV10 relaxation of a molecule in VASP, with the learned potential PET-MAD choosing the steps, 2 runs (2 to 3 atoms): 69 to 112 s each on 8 vCPUs (AMD EPYC).", "r²SCAN+rVV10 single point of a molecule in VASP, after a rough start in RPBE, 2 runs (2 to 3 atoms): 94 to 104 s each on 8 vCPUs (AMD EPYC).", "relaxations with the learned potential PET-MAD and D3(BJ), 2 runs (100 to 101 atoms): 131 to 511 s each on 8 vCPUs (AMD EPYC).", "search for the step's paths with the learned potential PET-MAD and D3(BJ) (103 atoms): 4,959 s on 16 vCPUs (AMD EPYC).", "starts for a second search with the learned potential PET-MAD and D3(BJ) (103 atoms): 488 s on 8 vCPUs (AMD EPYC).", "searches for saddles and their ends with a learned potential, and not DFT (103 atoms): 183 s on one shared H100.", "single points on a second search's paths with the learned potential PET-MAD and D3(BJ) (103 atoms): 203 s on 4 vCPUs (Intel Xeon).", "r²SCAN+rVV10 search for saddles and their ends in VASP, with the learned potential PET-MAD choosing the steps (103 atoms): 3,931 s on 32 vCPUs (Intel Xeon).", "first guesses at the step's saddles with the learned potential PET-MAD and D3(BJ) (103 atoms): 230 s on 16 vCPUs (Intel Xeon).", "relaxations with a learned potential, and not DFT (100 atoms): 21 s on one shared H100.", "checks of the proposed structures with the learned potential PET-MAD and D3(BJ) (103 atoms): 47 s on 8 vCPUs (AMD EPYC).", "rev-vdW-DF2 single point of a molecule in VASP, after a rough start in RPBE, 2 runs (2 to 3 atoms): 34 to 49 s each on 8 vCPUs (AMD EPYC, Intel Xeon).", "RPBE single point of a molecule in VASP, after a rough start in RPBE, 2 runs (2 to 3 atoms): 20 to 25 s each on 8 vCPUs (AMD EPYC, Intel Xeon).", "HSE06-D3(BJ) single point of a molecule in VASP, after a rough start in RPBE, 2 runs (2 to 3 atoms): 30 to 38 s each on 8 vCPUs (AMD EPYC, Intel Xeon).", "rev-vdW-DF2 single point in VASP, after a rough start in RPBE, 7 runs (100 to 103 atoms): 107 to 187 s each on 16 vCPUs (AMD EPYC, Intel Xeon).", "RPBE single point in VASP, after a rough start in RPBE, 7 runs (100 to 103 atoms): 99 to 169 s each on 16 vCPUs (AMD EPYC, Intel Xeon).", "HSE06-D3(BJ) single point in VASP, after a rough start in RPBE, 7 runs (100 to 103 atoms): 221 to 381 s each on 32 vCPUs (AMD EPYC, Intel Xeon).", "r²SCAN+rVV10 force constants by finite differences in VASP, 7 runs (100 to 103 atoms): 2,993 to 6,036 s each on 32 vCPUs (AMD EPYC, Intel Xeon).", "r²SCAN+rVV10 force constants by finite differences in VASP, 2 runs (2 to 3 atoms): 263 to 611 s each on 8 vCPUs (AMD EPYC, Intel Xeon)."]}